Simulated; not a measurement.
{"formula": "VCr2C", "space_group": "Cmcm", "property": "electric field gradients and quadrupole couplings", "method": {"name": "r²SCAN", "program": "dft", "known_error": "In our tests on 74 crystals, 83 quadrupole couplings of various elements lay typically 10% from the measured ones, and within 25% four times in five, though small ones can be far off."}, "notes": ["The gradients are for atoms at rest. Vzz is the tensor's principal value of largest size. A coupling is the size of eQVzz/h, for the isotope's tabulated quadrupole moment Q (Stone, IAEA, INDC(NDS)-0833, 2021).", "The remaining notes are on the crystal's structure and ground state.", "r²SCAN puts the magnetic metals Cr, Fe and Co too low in energy beside many of their compounds, so one that has been made can seem unstable, most of all where that element is among its competing phases."], "caution": "Some of these results are doubtful; see the notes after them.", "values": {"sites": {"V": {"Vzz_1e21_V_per_m2": 1.81, "asymmetry": 0.31, "Vzz_axis": "along b (towards a neighbouring C)", "isotope": "51V", "quadrupole_coupling_size_MHz": 2.28, "highest_NQR_line_MHz": 0.484}, "Cr": {"Vzz_1e21_V_per_m2": 1.68, "asymmetry": 0.78, "isotope": "53Cr", "quadrupole_coupling_size_MHz": 6.1, "highest_NQR_line_MHz": 3.35}, "C": {"Vzz_1e21_V_per_m2": 0.71, "asymmetry": 0.37}}}, "structure": {"cell": {"a": 2.883, "b": 8.332, "c": 6.569}, "sites": [["V", "4c", 0, 0.0552, 0.25], ["Cr", "8f", 0, 0.3499, 0.0568], ["C", "4c", 0, 0.7604, 0.25]], "relaxed_in": "r²SCAN", "starting_structure": "a calculated one from the Alexandria database"}, "ground_state": {"method": "r²SCAN", "program": "dft", "energy_above_hull_meV_per_atom": 199, "magnetic_order": "none"}, "notes_on_the_results": {"notes": ["By Löwdin's projections, V's d orbitals hold 3.89 electrons, and dxy + dx²−y² − (dxz + dyz)/2 − dz² is +0.09, with z along the axis of Vzz. These counts move charge from anions to cations, so they compare only between sites with like neighbours, and to about 0.03 electron. A positive imbalance makes Vzz more positive, but uneven p orbitals, which aren't counted, often outweigh it.", "At Cr and C, a coarser mesh of k-points may change the gradient by up to a quarter, or by 0.04 × 10²¹ V/m² where it is small."]}, "run_times": {"this_property": ["r²SCAN single point with electric field gradients, 2 runs (8 atoms): 8 s (2,304 k-points) and 16 s (5,292 k-points) on 16 vCPUs (AMD EPYC).", "r²SCAN single point (8 atoms, 1,080 k-points): 21 s on 4 vCPUs (AMD EPYC).", "Together these used 7.8 vCPU-minutes."]}}